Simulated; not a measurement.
{"material": "amorphous Sb₃₁Te₃₇Se₃₂", "family": "selector and phase-change alloys", "design": {"base": "Sb", "second": "Te", "second_percent": 37, "third": "Se", "third_percent": 32, "fourth": null, "fourth_percent": 0}, "nominal_atomic_percent": {"Sb": 31.0, "Se": 32.0, "Te": 37.0}, "method": "One cell of this glass, which learned potentials quenched from the melt and DFT then relaxed. One cell's values scatter about the glass's. The melts were cooled under a load, which was chosen to bring six trial glasses near their measured densities. So fast a quench leaves more disorder than a real glass has, and the composition may really crystallise or unmix. The cells were relaxed in r²SCAN+rVV10 at one k-point, without spin, first by VASP and then more tightly by our DFT code, which moved this cell's atoms by up to 0.03 Å. The density, the neighbours, the spectrum and HSE06's levels are our DFT code's, of the cells as it left them. The moduli, the formation energy and any dielectric constant are VASP's, of the cells as VASP had left them. A cell counts as relaxed if no force is over 0.15 eV/Å. A learned potential proposes how the ions follow a strain or a field, and directions in which it slides are pinned. That can leave one cell's modulus a fifth too high. The moduli are Voigt's averages, an upper bound. Neighbours are counted within 0.4 Å of the sum of their covalent radii but not across four-membered rings, and their means are over the atoms. The mean bond length averages each kind of bond's median. The formation energy is from the elements' crystals and molecules, whose runs had their own cutoff and k-meshes, with no correction. The electrons' responses are plain r²SCAN's. The spectrum is our DFT code's, of independent electrons on a 2×2×2 mesh, with the empty bands raised by HSE06's shift. Tauc's line is fitted where α is 100,000 to 400,000 per cm. The index is at 1550 nm, from that spectrum alone. The index leaves out the defects' absorption, below the Tauc gap or under 0.25 eV in r²SCAN. From that cut up to the foot of the range of Tauc's fit, or to 0.2 eV above the cut if that is higher, ε₂ is capped by a curve of Tauc's form, (1 − cut/E)², which is scaled to meet the spectrum there, so that ε₂ falls to zero with no step. That shape is a choice. The cut, and the share of ε₂ that the cap keeps, are the whole glass's. A nearly gapless cell's index can be a fifth from the others'. In plain r²SCAN this cell's gap is 0.30 eV at Γ, but 0.11 eV on the spectrum's mesh, so a gap at Γ overstates its band gap.", "check_against_measurements": {"summary": "Against measurements on chalcogenide films and glasses, this method's mean error, and its root-mean-square error in a change, were: density 3% low and 4% (32 cases, and 1 with no value); Young's modulus 14% low and 20% (32 cases); index 7% high and 11% (18 cases); dielectric constant κ 4% high and 24% (8 cases, and 2 with no value); Tauc gap 22% low and 29% (27 cases). Over amorphous materials of all sorts, they were 1% high and 2% for 50 bond lengths, and 1% high and 13% for 53 coordination numbers. Between like materials the Tauc gap did no better than predicting no change. There were too few cases to judge dielectric constant κ. No formation energy or thermal conductivity was compared. The check didn't have the cap on the spectrum, or our DFT code's relaxation, spectra and levels, so the errors with those are untested.", "properties": {"density": {"bar": "met", "least_change_taken_as_resolved": "10%"}, "Young's modulus": {"bar": "missed, with an error in a change of 20%, against a bar of 13% and 44% for predicting no change", "least_change_taken_as_resolved": "22%"}, "refractive index": {"bar": "missed, with an error in a change of 11%, against a bar of 3.5% and 22% for predicting no change", "least_change_taken_as_resolved": "13%"}, "mean bond length": {"bar": "missed, with an error in a change of 2.7% among films, against a bar of 2% and 22% for predicting no change", "least_change_taken_as_resolved": "4%"}, "mean coordination number": {"bar": "missed, with an error in a change of 13% (15% among films), against a bar of 10% and 69% for predicting no change", "least_change_taken_as_resolved": "17%"}}, "failed": {"Tauc gap, between like materials": "an error in a change of 29%, against a bar of 9% and 24% for predicting no change"}}, "atoms_in_the_cell": {"Sb": 32, "Se": 33, "Te": 38}, "density_g_per_cm3": 5.523, "youngs_modulus_gpa": null, "mean_coordination": 2.602, "mean_bond_length_angstrom": 2.757, "formation_energy_ev_per_atom": -0.061, "refractive_index": 4.12, "tauc_gap_ev": 0.693, "bulk_modulus_gpa": null, "shear_modulus_gpa": null, "hse06_gap_between_levels_at_gamma_ev": 0.456, "failures": ["It gave no response to a field. As VASP had left it, its gap in r²SCAN is under 0.25 eV, which is too narrow for a finite field."], "structure_from_the_learned_potential": {"cubic_cell_side_angstrom": 14.853, "positions_angstrom": {"Sb": [[2.202, 7.688, 7.282], [14.105, 12.586, 0.98], [5.244, 1.02, 9.092], [0.612, 6.906, 3.481], [11.547, 14.137, 4.943], [2.292, 10.237, 11.512], [3.496, 4.333, 5.388], [5.679, 8.898, 9.51], [6.503, 4.083, 2.744], [8.88, 10.086, 7.075], [3.058, 11.868, 1.728], [11.763, 4.43, 2.791], [5.359, 10.147, 13.931], [12.899, 4.349, 8.365], [11.054, 10.242, 3.563], [0.371, 14.844, 11.818], [12.069, 12.524, 12.794], [14.522, 1.597, 5.177], [12.096, 12.028, 8.763], [3.804, 0.733, 4.7], [14.641, 4.084, 11.231], [10.033, 3.895, 11.046], [13.842, 8.923, 13.287], [13.778, 5.517, 14.699], [9.361, 5.855, 0.584], [6.768, 2.285, 12.376], [9.025, 10.634, 10.985], [14.339, 9.762, 6.032], [7.015, 10.743, 3.014], [8.92, 9.961, 14.468], [9.564, 14.769, 10.768], [10.741, 6.019, 5.904]], "Se": [[9.232, 12.362, 9.033], [9.22, 13.124, 12.718], [1.036, 5.577, 5.73], [8.704, 8.571, 9.218], [6.69, 14.741, 10.994], [12.773, 1.003, 3.329], [0.35, 7.647, 0.317], [7.547, 3.647, 10.234], [9.274, 11.954, 4.248], [11.534, 10.084, 6.936], [0.85, 10.538, 1.714], [9.743, 1.88, 12.692], [8.743, 5.304, 3.225], [10.981, 3.534, 0.489], [12.679, 6.729, 12.427], [3.617, 12.121, 14.042], [11.307, 2.48, 9.246], [5.88, 2.93, 5.044], [0.578, 1.919, 10.027], [2.813, 1.842, 6.805], [5.653, 12.957, 3.635], [8.983, 8.022, 5.332], [14.449, 4.518, 2.447], [8.141, 8.375, 1.429], [13.224, 7.93, 4.44], [11.346, 6.444, 8.413], [12.398, 14.231, 10.843], [14.792, 12.175, 13.295], [14.613, 8.084, 8.012], [3.177, 9.802, 9.031], [12.708, 3.723, 5.884], [3.631, 8.472, 12.862], [0.525, 8.389, 11.285]], "Te": [[3.193, 6.052, 1.448], [9.656, 7.126, 12.608], [11.98, 10.068, 10.781], [7.939, 1.703, 1.483], [1.396, 4.274, 13.452], [7.86, 0.399, 4.189], [6.875, 6.604, 6.563], [6.478, 4.82, 14.214], [2.295, 2.706, 3.198], [6.835, 7.056, 12.63], [4.768, 6.44, 3.694], [5.576, 0.667, 0.48], [9.85, 2.091, 5.166], [14.154, 1.541, 13.981], [6.078, 11.298, 10.891], [5.663, 9.205, 6.644], [13.175, 0.072, 7.187], [1.216, 14.655, 1.614], [2.163, 9.442, 5.015], [1.517, 5.204, 9.254], [11.667, 7.044, 1.66], [1.28, 13.922, 7.983], [3.838, 13.375, 9.194], [3.902, 2.482, 11.42], [3.915, 3.244, 0.972], [12.042, 14.755, 14.743], [0.246, 11.45, 8.719], [13.247, 12.061, 3.986], [11.526, 10.597, 0.669], [4.515, 9.42, 1.766], [5.027, 4.785, 8.002], [5.034, 12.868, 6.226], [8.798, 4.093, 6.841], [7.586, 12.275, 0.74], [3.191, 0.208, 12.806], [1.347, 13.917, 4.356], [3.98, 5.903, 10.356], [7.235, 14.348, 7.009]]}}, "structure_relaxed_by_dft": {"cubic_cell_side_angstrom": 15.056, "positions_angstrom": {"Sb": [[2.462, 7.921, 7.442], [14.557, 12.721, 0.913], [5.122, 1.147, 9.361], [0.654, 6.781, 3.599], [11.676, 14.146, 3.576], [2.346, 10.378, 11.547], [3.462, 4.243, 5.34], [5.916, 9.018, 9.6], [6.585, 4.143, 2.552], [9.263, 10.327, 7.207], [3.432, 12.135, 1.302], [11.99, 4.517, 2.961], [5.616, 10.375, 13.817], [13.039, 4.283, 8.57], [10.838, 10.01, 3.307], [0.281, 0.266, 12.09], [12.188, 12.791, 13.001], [14.275, 1.177, 5.642], [12.437, 12.073, 8.933], [3.632, 0.56, 4.929], [15.012, 4.494, 11.351], [10.014, 3.927, 11.27], [14.187, 9.072, 13.554], [13.854, 5.643, 14.936], [9.529, 5.861, 0.724], [6.816, 2.196, 12.564], [9.121, 10.903, 11.059], [14.665, 9.823, 5.937], [6.974, 10.997, 3.111], [9.012, 10.274, 14.763], [9.786, 15.012, 10.977], [10.883, 6.065, 6.019]], "Se": [[9.534, 12.563, 9.112], [9.3, 13.324, 12.848], [1.231, 5.493, 5.888], [8.834, 8.799, 9.318], [6.627, 14.984, 11.152], [13.323, 1.175, 3.212], [0.313, 7.671, 0.482], [7.522, 3.658, 10.476], [9.482, 11.949, 4.361], [11.87, 10.019, 7.398], [1.24, 10.758, 1.297], [9.778, 1.907, 12.905], [8.712, 5.385, 3.258], [11.052, 3.641, 0.667], [12.876, 6.983, 12.758], [3.995, 12.433, 13.812], [11.326, 2.544, 9.492], [6.055, 2.698, 4.952], [0.438, 2.173, 10.294], [2.667, 2.01, 6.856], [5.531, 13.186, 3.88], [9.344, 8.162, 5.476], [14.6, 4.519, 2.555], [8.632, 8.899, 1.856], [13.547, 7.754, 4.61], [11.65, 6.488, 8.464], [12.469, 14.596, 11.139], [14.919, 12.549, 13.334], [15.027, 8.293, 8.056], [3.324, 9.973, 9.09], [12.757, 3.498, 6.115], [3.881, 8.715, 12.793], [0.652, 8.435, 11.569]], "Te": [[3.146, 5.943, 1.109], [9.639, 7.446, 12.996], [12.216, 10.372, 11.184], [8.04, 1.672, 1.587], [1.237, 4.255, 13.782], [7.713, 0.713, 4.537], [6.957, 6.731, 6.567], [6.731, 4.786, 14.562], [2.309, 2.619, 3.195], [6.893, 7.161, 13.132], [4.656, 6.331, 3.392], [5.662, 0.609, 0.644], [10.02, 2.044, 5.743], [14.231, 1.638, 14.389], [6.191, 11.552, 10.788], [5.797, 9.309, 6.766], [12.268, 14.415, 6.403], [1.374, 14.724, 1.719], [2.28, 9.487, 5.017], [1.89, 5.547, 9.505], [11.843, 7.133, 1.785], [1.098, 14.209, 8.158], [3.59, 13.799, 9.447], [3.883, 2.608, 11.779], [3.954, 3.02, 0.978], [12.259, 14.902, 0.17], [0.356, 11.517, 8.556], [13.426, 11.915, 3.587], [11.588, 10.98, 0.657], [4.767, 9.586, 1.508], [5.079, 4.97, 7.83], [4.943, 13.099, 6.41], [8.846, 4.262, 6.947], [7.608, 12.599, 0.912], [2.944, 0.438, 13.258], [1.311, 13.923, 4.454], [4.474, 5.687, 10.526], [7.114, 14.671, 7.24]]}}, "structure_as_vasp_had_left_it": {"cubic_cell_side_angstrom": 15.057, "positions_angstrom": {"Sb": [[2.456, 7.91, 7.448], [14.551, 12.711, 0.923], [5.14, 1.153, 9.356], [0.65, 6.783, 3.6], [11.668, 14.145, 3.591], [2.345, 10.391, 11.557], [3.471, 4.242, 5.335], [5.909, 9.015, 9.606], [6.585, 4.144, 2.549], [9.252, 10.336, 7.195], [3.431, 12.136, 1.32], [11.976, 4.511, 2.962], [5.628, 10.385, 13.816], [13.039, 4.29, 8.568], [10.855, 10.008, 3.319], [0.271, 0.251, 12.088], [12.184, 12.79, 13.01], [14.292, 1.19, 5.633], [12.429, 12.082, 8.938], [3.649, 0.558, 4.93], [14.999, 4.489, 11.351], [10.018, 3.932, 11.259], [14.183, 9.073, 13.561], [13.848, 5.632, 14.948], [9.524, 5.877, 0.711], [6.821, 2.205, 12.57], [9.124, 10.897, 11.057], [14.65, 9.819, 5.948], [6.981, 10.994, 3.11], [9.017, 10.278, 14.758], [9.777, 15.014, 10.972], [10.882, 6.067, 6.014]], "Se": [[9.527, 12.569, 9.109], [9.305, 13.321, 12.852], [1.233, 5.49, 5.893], [8.827, 8.8, 9.312], [6.636, 14.985, 11.16], [13.322, 1.172, 3.206], [0.312, 7.666, 0.49], [7.523, 3.661, 10.467], [9.493, 11.953, 4.373], [11.862, 10.021, 7.399], [1.241, 10.749, 1.304], [9.779, 1.911, 12.903], [8.715, 5.39, 3.252], [11.05, 3.651, 0.65], [12.88, 6.976, 12.757], [3.992, 12.437, 13.824], [11.329, 2.537, 9.481], [6.056, 2.697, 4.947], [0.429, 2.166, 10.291], [2.679, 2.009, 6.861], [5.54, 13.194, 3.874], [9.335, 8.17, 5.467], [14.592, 4.513, 2.56], [8.636, 8.901, 1.854], [13.535, 7.741, 4.626], [11.637, 6.492, 8.468], [12.472, 14.594, 11.138], [14.922, 12.546, 13.341], [15.02, 8.289, 8.072], [3.317, 9.971, 9.096], [12.752, 3.513, 6.107], [3.883, 8.722, 12.802], [0.66, 8.432, 11.582]], "Te": [[3.121, 5.943, 1.112], [9.652, 7.438, 12.983], [12.213, 10.364, 11.187], [8.052, 1.675, 1.576], [1.234, 4.242, 13.785], [7.724, 0.711, 4.514], [6.952, 6.733, 6.554], [6.723, 4.799, 14.558], [2.304, 2.614, 3.195], [6.897, 7.169, 13.109], [4.652, 6.332, 3.392], [5.669, 0.615, 0.616], [10.025, 2.046, 5.741], [14.241, 1.631, 14.399], [6.187, 11.56, 10.793], [5.788, 9.314, 6.767], [12.279, 14.437, 6.418], [1.376, 14.719, 1.726], [2.267, 9.479, 5.015], [1.891, 5.54, 9.506], [11.847, 7.137, 1.785], [1.105, 14.209, 8.152], [3.61, 13.792, 9.437], [3.881, 2.61, 11.775], [3.951, 3.021, 0.975], [12.256, 14.898, 0.178], [0.353, 11.515, 8.561], [13.427, 11.911, 3.612], [11.603, 10.973, 0.657], [4.78, 9.584, 1.514], [5.074, 4.97, 7.828], [4.957, 13.107, 6.414], [8.835, 4.264, 6.942], [7.626, 12.604, 0.911], [2.95, 0.424, 13.245], [1.311, 13.926, 4.477], [4.476, 5.691, 10.538], [7.134, 14.691, 7.232]]}}, "notes_on_the_results": {"why_null": "Values of youngs_modulus_gpa, bulk_modulus_gpa and shear_modulus_gpa that aren't known to be sound are left out."}, "run_times": ["melt and quench on a learned NEP in LAMMPS, and an anneal on PET-MAD-S 1.6, 6 runs (97 to 103 atoms): 1,170 to 1,366 s each on 4 vCPUs (AMD EPYC).", "r²SCAN+rVV10 relaxation in our DFT code, 5 runs (97 to 103 atoms): 94 to 288 s each on 8 vCPUs (AMD EPYC, Intel Xeon).", "r²SCAN optical spectrum and HSE06 levels in our DFT code, 5 runs (97 to 103 atoms): 134 to 300 s each on 16 vCPUs (AMD EPYC, Intel Xeon)."]}